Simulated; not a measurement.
{"formula": "BaBi2F11", "space_group": "Ibam", "property": "electric field gradients and quadrupole couplings", "method": {"name": "r²SCAN", "program": "dft", "known_error": "In our tests on 74 crystals, 83 quadrupole couplings of various elements lay typically 10% from the measured ones, and within 25% four times in five, though small ones can be far off."}, "notes": ["The gradients are for atoms at rest. Vzz is the tensor's principal value of largest size. A coupling is the size of eQVzz/h, for the isotope's tabulated quadrupole moment Q (Stone, IAEA, INDC(NDS)-0833, 2021, and for Bi arXiv:2503.19488). A site's number counts its element's sites in the structure's order. The gradients are calculated with harder PAW data than usual, which can change the gradients at elements other than Bi by about a tenth.", "Spin–orbit coupling is left out, which can move the gradients at and beside Bi. In our tests it moved some heavy elements' by next to nothing, and Bi's in Bi₂Se₃ by over half."], "caution": "Some of these results are doubtful; see the notes after them.", "values": {"sites": {"Ba": {"Vzz_1e21_V_per_m2": -2.5, "asymmetry": 0.98, "isotope": "137Ba", "quadrupole_coupling_size_MHz": 14.3, "highest_NQR_line_MHz": 8.22}, "Bi": {"Vzz_1e21_V_per_m2": 30.1, "asymmetry": 0.1, "Vzz_axis": "towards a neighbouring F", "isotope": "209Bi", "quadrupole_coupling_size_MHz": 307, "highest_NQR_line_MHz": 51.1}, "F1": {"Vzz_1e21_V_per_m2": 22.0, "asymmetry": 0.14}, "F2": {"Vzz_1e21_V_per_m2": 19.2, "asymmetry": 0.02}, "F3": {"Vzz_1e21_V_per_m2": 16.8, "asymmetry": 0.11}, "F4": {"Vzz_1e21_V_per_m2": 16.4, "asymmetry": 0.09}}}, "structure": {"cell": {"a": 8.147, "b": 10.516, "c": 12.142}, "sites": [["Ba", "4a", 0, 0, 0.25], ["Bi", "8j", 0.1359, 0.3202, 0], ["F", "4d", 0.5, 0, 0], ["F", "8j", 0.1338, 0.7178, 0], ["F", "16k", 0.1002, 0.1935, 0.1273], ["F", "16k", 0.2435, 0.0755, 0.3808]], "relaxed_in": "r²SCAN", "starting_structure": "a calculated one from the Alexandria database"}, "ground_state": {"method": "r²SCAN", "program": "dft", "energy_above_hull_meV_per_atom": 83, "magnetic_order": "none"}, "notes_on_the_results": {"notes": ["Among the atoms of Bi, Vzz lies along 2 different directions.", "By Löwdin's projections, Bi's p orbital along the axis of Vzz holds 0.44 electrons, and the two across it 0.44 each on average. These counts move charge from anions to cations, so they compare only between sites with like neighbours, and to about 0.03 electron. In our tests an imbalance of under 0.2 electron followed the gradient poorly.", "At Ba, F1, F2, F3 and F4, a coarser mesh of k-points may change the gradient by up to a quarter, or by 0.04 × 10²¹ V/m² where it is small.", "Where the asymmetry is near 1, Vzz's sign and axis say little.", "The remaining notes are on the crystal's structure and ground state.", "The ground state's Fermi level lies about 0.6 eV above a gap of about 1.7 eV, with 2 electrons between them for every 28 atoms.", "By the formula's charges, its Bi has a partly filled s shell, so in the real crystal those ions may split into two valences and open a gap. In our tests BaBiO₃, SrBiO₃ and BiO₂ were metals with one Bi site, but had gaps in lower forms with two."]}, "run_times": {"this_property": ["r²SCAN single point with electric field gradients, 2 runs (28 atoms, 800 eV cutoff): 33 s (96 k-points) and 73 s (256 k-points) on 16 vCPUs (AMD EPYC).", "r²SCAN single point (28 atoms, 192 k-points): 18 s on 16 vCPUs (AMD EPYC).", "Together these used 33 vCPU-minutes."]}}